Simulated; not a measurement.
{"formula": "Au2O(SeO3)2", "space_group": "Pba2", "property": "Mössbauer parameters", "of": {"nucleus": "197Au"}, "method": {"name": "r²SCAN+rVV10", "program": "dft", "known_error": "Those of linear gold(I) were 11 to 38% too small, and those of square-planar gold(III) up to 1.9 mm/s off, most of all where the measured one is near zero."}, "notes": ["Spin–orbit coupling is left out, which can move the gradients at and beside Au. In our tests it moved some heavy elements' by next to nothing, and Bi's in Bi₂Se₃ by over half.", "The remaining notes are on the crystal's structure and ground state.", "In our tests on compounds of Rh, Ir, Pd, Pt or Au with oxygen or a halogen, the gap in r²SCAN+rVV10 was typically 30 to 50% narrower than HSE06's, which may itself be too wide."], "structure": {"cell": {"a": 6.911, "b": 11.419, "c": 3.977}, "sites": [["Au", "4c", 0.1927, 0.0645, 0], ["Se", "4c", 0.1059, 0.3271, 0.2644], ["O", "2a", 0, 0, 0.6879], ["O", "4c", 0.0324, 0.2107, 0.0148], ["O", "4c", 0.1223, 0.6247, 0.3614], ["O", "4c", 0.1587, 0.4173, 0.9298]], "relaxed_in": "r²SCAN+rVV10", "starting_structure": "a calculated one from the Materials Project"}, "values": {"sites": {"Au": {"isomer_shift_mm_per_s": null, "quadrupole_splitting_mm_per_s": -0.55, "Vzz_1e21_V_per_m2": -4.82, "asymmetry": 0.68, "Vzz_axis": "towards a neighbouring O"}}}, "ground_state": {"method": "r²SCAN+rVV10", "program": "dft", "energy_above_hull_meV_per_atom": 5, "magnetic_order": "none"}, "notes_on_the_results": {"notes": ["The parameters are for atoms at rest. Velocities are for the γ ray of 77.3 keV. The splitting has the sign of eQVzz, for the ground level's tabulated quadrupole moment Q of +547 mb (Stone, IAEA, INDC(NDS)-0833, 2021).", "At Au the isomer shift comes out as +0.47 mm/s.", "By Löwdin's projections in the DFT code, Au's d orbitals hold 8.99 electrons, and dxy + dx²−y² − (dxz + dyz)/2 − dz² is +0.33, with z along the axis of Vzz. These counts move charge from anions to cations, so they compare only between sites with like neighbours, and to about 0.03 electron. A positive imbalance makes Vzz more positive, but uneven p orbitals, which aren't counted, often outweigh it.", "The isomer shift is against a source in Pt, from the density at the nucleus by a straight line that is fitted to the measured shifts of 12 sites. It misses those by nearly a fifth of their range, so the shift isn't given as a value."]}, "run_times": {"this_property": ["r²SCAN+rVV10 single point with electric field gradients (22 atoms, 120 k-points): 76 s on 4 vCPUs (Intel Xeon).", "r²SCAN+rVV10 single point (22 atoms, 120 k-points): 19 s on 16 vCPUs (AMD EPYC).", "Together these used 10 vCPU-minutes."]}}